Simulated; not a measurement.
{"material": "amorphous Ta₀.₈Si₀.₂O₁.₄₆N₀.₆₃ on GaN", "family": "amorphous insulators on GaN and silicon carbide", "design": {"channel": "GaN", "host": "Ta", "guest": "Si", "share": 0.2, "nitrogen": 0.3}, "what": "one cell of amorphous Ta₀.₈Si₀.₂O₁.₄₆N₀.₆₃", "formula": "Ta28N22O51Si7", "method": "Quenched from the melt with the learned potential PET-MAD, which also gave the vibrations, and relaxed with its cell in r²SCAN (our DFT code). The gap with vibrations is from one snapshot, so its difference from the gap at rest is noisy. A gap is at Γ. It passes over one filled level for every 20 anions, and up to as many empty ones that are spread over fewer than ten atoms. The optical permittivity is from r²SCAN in VASP.", "check_against_measurements": {"summary": "Barriers for holes were compared with 18 photoemission values from three groups, mostly of simple oxides on GaN. A change of insulator within one group's values was 0.63 eV off, against 1.03 eV for predicting no change, but among the metal oxides alone it was hardly better than predicting no change. Barriers for electrons failed the same check (1.6 eV off, no better than no change), and oxynitrides, the interface's own dipole and the other properties are unchecked.", "properties": {"barrier for holes": {"bar": "missed, with an error in a change of 0.63 eV, where 0.5 was allowed and predicting no change gives 1.03", "least_change_taken_as_resolved": "0.65 eV"}}, "failed": {"barrier for electrons": "an error in a change of 1.63 eV, against a bar of 0.50 and 1.60 for predicting no change"}}, "known_limit": "Against 12 measured cases on GaN and SiC, ten of this method's conduction edges were within about 0.8 eV, as often high as low. MgO's was about 3 eV too low, and that of an oxide of Al and Ti 1.5 eV too high. So a change in the barrier for electrons between insulators was no better than predicting none.", "caveats": ["By our own rule, a cell is partly crystallised if its cations' strongest Bragg peak is over half a perfect crystal's. Glassy ones have 0.15 to 0.4 of it, and some lie between.", "The hybrid's gaps of these glasses can miss those of real films by about 2 eV either way. Silica's is 9.9 eV against a measured 8.9 (Afanas'ev and Stesmans, 2000), and MgO's barriers on GaN are 2.3 eV for holes and 0.1 for electrons, against a measured 1.2 and 2.8 (Supardan and colleagues, 2019)."], "quench_ps": 14.1, "partly_crystallised": false, "density_g_cm3": 6.488, "optical_permittivity_zz": 4.56, "gap_ev": {"r2scan": 2.891, "hse06": 3.711, "dielectric_dependent_pbe0": 4.221, "dielectric_dependent_pbe0_with_vibrations": 3.968}, "cations": {"Si": {"anions_around": 4.0, "median_bond_angstrom": 1.665}, "Ta": {"anions_around": 5.179, "median_bond_angstrom": 1.98}}, "largest_force_left_ev_angstrom": 0.036, "structure_from_learned_potential": {"lattice_angstrom": [[11.749, 0.0, 0.0], [0.0, 11.749, 0.0], [0.0, 0.0, 11.749]], "sites_fractional": [["Si", 0.6699, 0.2037, 0.2992], ["O", 0.9369, 0.5997, 0.7317], ["O", 0.1843, 0.6808, 0.7463], ["Ta", 0.8791, 0.0607, 0.3757], ["O", 0.9987, 0.3708, 0.4924], ["O", 0.7647, 0.4371, 0.0559], ["N", 0.5621, 0.429, 0.616], ["O", 0.17, 0.9334, 0.7014], ["O", 0.2202, 0.0136, 0.51], ["O", 0.4485, 0.6989, 0.9707], ["N", 0.2875, 0.6596, 0.5339], ["O", 0.9819, 0.0347, 0.5143], ["O", 0.521, 0.5435, 0.179], ["N", 0.7492, 0.0857, 0.2632], ["Ta", 0.3864, 0.1565, 0.7713], ["Si", 0.3694, 0.747, 0.4474], ["Ta", 0.2025, 0.4223, 0.1868], ["O", 0.7316, 0.1667, 0.7029], ["Si", 0.4972, 0.7204, 0.8404], ["Ta", 0.5506, 0.3166, 0.5016], ["O", 0.1444, 0.0974, 0.0844], ["Ta", 0.0617, 0.3722, 0.911], ["Ta", 0.9855, 0.4857, 0.6174], ["O", 0.0577, 0.5858, 0.5216], ["O", 0.0852, 0.2697, 0.2248], ["O", 0.2194, 0.3462, 0.8773], ["O", 0.228, 0.4304, 0.5459], ["Ta", 0.2036, 0.5443, 0.4407], ["N", 0.5811, 0.8339, 0.8191], ["O", 0.8273, 0.4914, 0.5584], ["N", 0.7929, 0.7109, 0.4375], ["N", 0.3096, 0.81, 0.3313], ["Ta", 0.9305, 0.8647, 0.0203], ["Ta", 0.9798, 0.346, 0.3366], ["N", 0.2744, 0.2158, 0.6569], ["Ta", 0.2741, 0.0242, 0.0371], ["N", 0.3098, 0.5081, 0.3122], ["N", 0.5468, 0.9027, 0.2145], ["N", 0.079, 0.4085, 0.7319], ["Ta", 0.4834, 0.8744, 0.6659], ["Si", 0.7253, 0.8482, 0.8204], ["N", 0.375, 0.0805, 0.1469], ["Si", 0.306, 0.6435, 0.6828], ["Ta", 0.6763, 0.9785, 0.1562], ["Ta", 0.3293, 0.1296, 0.5178], ["Ta", 0.3937, 0.1987, 0.2767], ["O", 0.6082, 0.9791, 0.6478], ["Ta", 0.7842, 0.5521, 0.4185], ["N", 0.4698, 0.3477, 0.3629], ["N", 0.7908, 0.8099, 0.6937], ["Ta", 0.4298, 0.5594, 0.047], ["Ta", 0.0885, 0.9275, 0.5472], ["Ta", 0.9322, 0.7525, 0.7668], ["O", 0.7726, 0.2435, 0.9364], ["Ta", 0.3953, 0.9409, 0.2547], ["O", 0.4221, 0.3155, 0.7842], ["O", 0.3064, 0.3058, 0.1759], ["O", 0.1368, 0.6579, 0.3044], ["O", 0.4711, 0.6612, 0.4043], ["O", 0.0309, 0.8129, 0.1357], ["N", 0.68, 0.2251, 0.444], ["O", 0.6498, 0.0594, 0.0212], ["O", 0.8999, 0.2123, 0.3916], ["O", 0.4012, 0.8548, 0.5275], ["N", 0.7614, 0.9863, 0.4823], ["O", 0.6901, 0.3221, 0.2316], ["N", 0.8275, 0.7833, 0.9064], ["N", 0.8617, 0.4579, 0.2887], ["O", 0.4701, 0.4505, 0.9526], ["O", 0.0802, 0.864, 0.3963], ["Ta", 0.1921, 0.8303, 0.8159], ["N", 0.387, 0.7522, 0.7457], ["O", 0.1063, 0.4513, 0.3211], ["O", 0.7595, 0.9832, 0.8392], ["O", 0.5405, 0.1366, 0.8338], ["O", 0.7913, 0.8743, 0.1214], ["O", 0.9024, 0.4182, 0.8858], ["O", 0.559, 0.6061, 0.8001], ["O", 0.283, 0.2323, 0.4074], ["O", 0.8889, 0.2758, 0.1599], ["O", 0.2498, 0.8973, 0.151], ["O", 0.98, 0.0483, 0.2495], ["O", 0.0049, 0.8147, 0.6312], ["N", 0.043, 0.8255, 0.8847], ["O", 0.2806, 0.5357, 0.0892], ["O", 0.3062, 0.1172, 0.9026], ["Ta", 0.6905, 0.122, 0.8716], ["Ta", 0.736, 0.8248, 0.5374], ["O", 0.5492, 0.1723, 0.2415], ["N", 0.4965, 0.1753, 0.5734], ["O", 0.0948, 0.4368, 0.0575], ["N", 0.4014, 0.0551, 0.3713], ["Ta", 0.5226, 0.4504, 0.7681], ["O", 0.6701, 0.411, 0.8421], ["Ta", 0.1509, 0.8044, 0.2646], ["Ta", 0.998, 0.1536, 0.1163], ["Ta", 0.6672, 0.1056, 0.5733], ["Si", 0.7748, 0.3837, 0.9251], ["N", 0.3489, 0.5129, 0.7263], ["O", 0.6367, 0.5082, 0.395], ["O", 0.5908, 0.7782, 0.5723], ["O", 0.2838, 0.8941, 0.93], ["Si", 0.7988, 0.3816, 0.1764], ["O", 0.3927, 0.0088, 0.6949], ["O", 0.9333, 0.0259, 0.0278], ["Ta", 0.4727, 0.5151, 0.3303], ["Ta", 0.2477, 0.3775, 0.7144], ["O", 0.0193, 0.2318, 0.9669]]}, "structure_after_r2scan": {"lattice_angstrom": [[12.168, 0.077, -0.154], [0.077, 11.922, -0.175], [-0.154, -0.175, 11.274]], "sites_fractional": [["Si", 0.6515, 0.2099, 0.2902], ["O", 0.9509, 0.6055, 0.7408], ["O", 0.2038, 0.6915, 0.7595], ["Ta", 0.8618, 0.0716, 0.3715], ["O", 0.0124, 0.3661, 0.5008], ["O", 0.7728, 0.4343, 0.0539], ["N", 0.5529, 0.4283, 0.6137], ["O", 0.1689, 0.9464, 0.6861], ["O", 0.1987, 0.0225, 0.4858], ["O", 0.4749, 0.7017, 0.9769], ["N", 0.2868, 0.6522, 0.5413], ["O", 0.9673, 0.0049, 0.4942], ["O", 0.5176, 0.5515, 0.1944], ["N", 0.7306, 0.0935, 0.2557], ["Ta", 0.3975, 0.1552, 0.7695], ["Si", 0.3624, 0.739, 0.4515], ["Ta", 0.2149, 0.4674, 0.1853], ["O", 0.7298, 0.1648, 0.6979], ["Si", 0.5188, 0.7152, 0.8409], ["Ta", 0.5309, 0.3052, 0.5097], ["O", 0.1297, 0.0815, 0.0709], ["Ta", 0.0629, 0.3754, 0.9169], ["Ta", 0.9931, 0.4858, 0.6262], ["O", 0.0673, 0.578, 0.5276], ["O", 0.0723, 0.2309, 0.2508], ["O", 0.2165, 0.3399, 0.8947], ["O", 0.2496, 0.4191, 0.5594], ["Ta", 0.2091, 0.5261, 0.4581], ["N", 0.5941, 0.8285, 0.818], ["O", 0.8371, 0.4941, 0.5667], ["N", 0.7927, 0.7066, 0.4303], ["N", 0.3152, 0.7993, 0.3239], ["Ta", 0.9217, 0.8748, 0.0245], ["Ta", 0.986, 0.3402, 0.3384], ["N", 0.2754, 0.2134, 0.665], ["Ta", 0.264, 0.0263, 0.0275], ["N", 0.3123, 0.5216, 0.3252], ["N", 0.5352, 0.9133, 0.2108], ["N", 0.093, 0.4173, 0.741], ["Ta", 0.4868, 0.8714, 0.6667], ["Si", 0.7304, 0.8513, 0.8166], ["N", 0.3569, 0.0809, 0.1524], ["Si", 0.3182, 0.6435, 0.6961], ["Ta", 0.6668, 0.9776, 0.1513], ["Ta", 0.3124, 0.1287, 0.5118], ["Ta", 0.3803, 0.2074, 0.2692], ["O", 0.6032, 0.9825, 0.6566], ["Ta", 0.7833, 0.548, 0.4232], ["N", 0.4589, 0.3519, 0.3668], ["N", 0.7932, 0.8144, 0.6829], ["Ta", 0.4468, 0.5637, 0.046], ["Ta", 0.0876, 0.9191, 0.5302], ["Ta", 0.9291, 0.7579, 0.763], ["O", 0.7798, 0.2379, 0.9392], ["Ta", 0.3907, 0.9426, 0.2588], ["O", 0.4188, 0.3201, 0.7927], ["O", 0.2891, 0.3268, 0.1844], ["O", 0.1582, 0.6422, 0.2154], ["O", 0.4697, 0.658, 0.4267], ["O", 0.0294, 0.8263, 0.1347], ["N", 0.6565, 0.2201, 0.4432], ["O", 0.6427, 0.0557, 0.0141], ["O", 0.8906, 0.219, 0.4013], ["O", 0.3883, 0.8502, 0.5343], ["N", 0.7477, 0.9891, 0.4746], ["O", 0.691, 0.3233, 0.2288], ["N", 0.8282, 0.7855, 0.9052], ["N", 0.8634, 0.4546, 0.2969], ["O", 0.4984, 0.4467, 0.9646], ["O", 0.0978, 0.8253, 0.3914], ["Ta", 0.168, 0.8412, 0.8038], ["N", 0.4142, 0.7409, 0.7412], ["O", 0.1096, 0.4485, 0.3181], ["O", 0.7615, 0.9845, 0.8368], ["O", 0.5482, 0.1559, 0.8355], ["O", 0.7862, 0.8796, 0.1258], ["O", 0.9033, 0.4067, 0.8732], ["O", 0.5759, 0.597, 0.8054], ["O", 0.2744, 0.2355, 0.4045], ["O", 0.8923, 0.2789, 0.166], ["O", 0.2517, 0.8962, 0.1451], ["O", 0.9565, 0.0447, 0.2474], ["O", 0.0216, 0.8106, 0.6376], ["N", 0.0306, 0.8417, 0.8831], ["O", 0.299, 0.5408, 0.0661], ["O", 0.3176, 0.1177, 0.9069], ["Ta", 0.6936, 0.1239, 0.8673], ["Ta", 0.7331, 0.8282, 0.5233], ["O", 0.5314, 0.1913, 0.2266], ["N", 0.481, 0.1703, 0.5872], ["O", 0.0924, 0.4538, 0.0614], ["N", 0.4033, 0.0649, 0.3755], ["Ta", 0.528, 0.4462, 0.7768], ["O", 0.6762, 0.3974, 0.8345], ["Ta", 0.1645, 0.7918, 0.2406], ["Ta", 0.9948, 0.1531, 0.1165], ["Ta", 0.6549, 0.0992, 0.5699], ["Si", 0.7825, 0.3755, 0.9196], ["N", 0.3544, 0.5149, 0.7494], ["O", 0.6381, 0.5092, 0.3993], ["O", 0.5913, 0.7925, 0.5546], ["O", 0.268, 0.8956, 0.917], ["Si", 0.7997, 0.3794, 0.1808], ["O", 0.3986, 0.0011, 0.711], ["O", 0.92, 0.0324, 0.0218], ["Ta", 0.479, 0.5158, 0.3483], ["Ta", 0.2602, 0.3761, 0.7356], ["O", 0.0211, 0.2382, 0.9745]]}, "run_times": ["r²SCAN and HSE06 on the channel's crystal in our DFT code (4 atoms): 11 s on 16 vCPUs (Intel Xeon).", "melt, quench and vibrations of the glass with PET-MAD, 6 runs (108 atoms): 2,252 to 3,412 s each on 4 vCPUs (AMD EPYC).", "r²SCAN relaxation of the glass in our DFT code, 6 runs (108 atoms): 176 to 829 s each on 16 vCPUs (AMD EPYC, Intel Xeon).", "levels of the glass in our DFT code, once with HSE06 and twice with dielectric-dependent PBE0, 6 runs (108 atoms): 204 to 554 s each on 16 vCPUs (AMD EPYC, Intel Xeon).", "melt and quench of the insulator on the channel with PET-MAD, 10 runs (284 atoms): 505 to 2,742 s each on 16 vCPUs (AMD EPYC, Intel Xeon).", "r²SCAN relaxation of the stack in our DFT code, 10 runs (374 atoms): 469 to 1,177 s each on 16 vCPUs (Intel Xeon)."]}